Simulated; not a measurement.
{"formula": "Ba3Sr2Au2", "space_group": "C2/m", "property": "relaxed structure and formation energy", "method": {"name": "r²SCAN", "program": "dft", "known_error": "On layered and molecular crystals in our tests, it missed measured formation enthalpies by 0.09 eV per atom on average, and without dispersion forces made volumes 4% too large. Its competing phases and elements may have used any of our builds. Put on one zero, their energies agreed within 0.13 meV per atom in nine of ten, but about one magnetic run in fifty ended in another state."}, "notes": ["A learned potential took the relaxation's first steps, and DFT finished it. No distortion of lower symmetry was looked for, except any that an order of spins or orbitals brings, so the crystal may be unstable against one.", "The values with spin–orbit coupling rest on a further run, with no atom moved and the spins started along c. All the others leave it out.", "The hull is built from a list of measured and predicted phases of these elements, in the same method. Most of those were relaxed by a learned potential and then loosely by DFT, which in a few left the potential's cell as it was.", "In our tests the cohesive energies of 22 transition metals missed by 0.4 eV per atom on average, and a compound carries its elements' errors in proportion.", "The states at the Fermi level are averaged over about 0.1 eV.", "A label such as Ba1 counts that element's sites, in the structure's order.", "The formation energy is relative to bcc Ba, fcc Sr (ferromagnetic in r²SCAN, unlike the real metal; the moments lower that metal by about 8 meV per Sr atom) and fcc Au.", "Our list of phases has no other structure of this formula, so none was compared."], "caution": "Some of these results are doubtful; see the notes after them.", "values": {"formation_energy_eV_per_atom": -0.49, "energy_above_hull_meV_per_atom": 12, "cohesive_energy_eV_per_atom": 2.85, "band_gap_eV": 0.0, "states_at_fermi_level_per_eV_per_atom": 0.72, "unenhanced_sommerfeld_coefficient_mJ_per_K2_per_mol_of_atoms": 1.69, "density_g_per_cm3": 5.29, "volume_Å3_per_atom": 44.02, "magnetic_order": "ferromagnetic", "kind_of_order_is_decided_in_this_method": false, "net_moment_μB_per_formula_unit": 0.38, "formation_energy_with_spin_orbit_eV_per_atom": -0.491, "band_gap_with_spin_orbit_eV": 0.0, "states_at_fermi_level_with_spin_orbit_per_eV_per_atom": 0.75, "dimensions_of_bonding": 2, "is_polar": false, "nearest_neighbours_Å": {"Sr–Au": 3.2, "Ba–Au": 3.33}, "neighbours": {"Ba1": "4 Au at 3.49 Å, 4 Ba (2 at 4.10 and 2 at 4.35 Å) and 2 Sr at 4.10 Å", "Ba2": "3 Au (2 at 3.33 and 1 at 3.43 Å) and 3 Ba (1 at 4.10 and 2 at 4.15 Å)", "Sr": "2 Au at 3.20 Å (86° apart) and 1 Ba at 4.10 Å", "Au": "2 Sr at 3.20 Å and 5 Ba (2 at 3.33, 1 at 3.43 and 2 at 3.49 Å)"}, "lowest_mixture_of_other_formulas": [{"formula": "Ba3Au", "space_group": "P6_322", "share_of_atoms": 0.571, "formation_energy_eV_per_atom": -0.436, "structure_is_from": "our own calculations"}, {"formula": "Sr2Au", "space_group": "Pbca", "share_of_atoms": 0.429, "formation_energy_eV_per_atom": -0.59, "structure_is_by_analogy": true}], "energy_above_that_mixture_meV_per_atom": 12}, "structure": {"cell": {"a": 14.807, "b": 4.348, "c": 10.86, "beta": 118.19}, "sites": [["Ba", "2a", 0, 0, 0], ["Ba", "4i", 0.1148, 0, 0.4249], ["Sr", "4i", 0.314, 0, 0.1923], ["Au", "4i", 0.3215, 0, 0.7534]], "relaxed_in": "r²SCAN", "before_relaxation": {"source": "a calculated one from the Alexandria database", "space_group": "C2/m", "cell": {"a": 14.651, "b": 4.397, "c": 10.652, "beta": 116.56}, "sites": [["Ba", "2a", 0, 0, 0], ["Ba", "4i", 0.1164, 0, 0.4279], ["Sr", "4i", 0.3208, 0, 0.1903], ["Au", "4i", 0.3206, 0, 0.7614]]}}, "notes_on_the_results": {"notes": ["The strongest bonds, judged by their lengths, form layers, and the shortest contact between those is Sr–Sr at 4.28 Å.", "The relaxed crystal is itself among the listed phases, one from Alexandria.", "The magnetic order is undecided, since no order with opposed spins was tried. DFT often gives a metal weak moments that the real one lacks, so this one's may not be real.", "The Sr–Sr contact of 4.28 Å isn't counted as a bond, but is at most 5% longer than the bonds in Sr metal, so the crystal's bonding may well be three-dimensional after all."]}, "run_times": {"relaxation_and_ground_state": ["The learned potential PET-MAD, first guess at the structure, which DFT may not use (7 atoms): 12 s on 4 vCPUs (AMD EPYC).", "r²SCAN single point, 4 runs (7 atoms): from 13 s (108 k-points, light settings) to 37 s (108 k-points, spin-polarised, light settings) on 4 vCPUs (AMD EPYC), summing to 1.7 min.", "r²SCAN relaxation, 3 runs (7 atoms): from 27 s (288 k-points, 6 steps) to 68 s (288 k-points, spin-polarised, 5 steps) on 16 vCPUs (AMD EPYC), summing to 2.3 min.", "r²SCAN single point with band energies (7 atoms, 288 k-points, bands at 232 k-points, spin-polarised): 51 s on 16 vCPUs (AMD EPYC).", "r²SCAN single point with density of states (7 atoms, 81 k-points, 648-point k-mesh for the density of states, spin-polarised): 25 s on 16 vCPUs (AMD EPYC).", "r²SCAN+SOC single point with density of states (7 atoms, 81 k-points, 648-point k-mesh for the density of states): 78 s on 16 vCPUs (AMD EPYC).", "Together these used 86 vCPU-minutes."]}}